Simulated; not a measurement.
{"formula": "CuC4ONH7Cl", "space_group": "C2/m", "property": "band gap under pressure", "method": {"name": "r²SCAN+rVV10, from cells of slightly less and more volume with the shape and atoms relaxed, at 0 K", "program": "dft", "known_error": "In our tests of r²SCAN on nine mostly stiff crystals without moments, the gap's dE/d ln V was on average 1.0 eV from the measured one and its dE/dP 7 meV per GPa, though a soft crystal's error per GPa can be many times that."}, "notes": ["Its molecules, chains or layers are only weakly bound to one another, so the modulus, and any slope per GPa, is rough.", "The remaining notes are on the crystal's structure and ground state.", "r²SCAN binds monovalent Cu in halides too weakly against divalent Cu and the metal, by 0.3 to 0.5 eV for each Cu atom in our tests against measurement. So it makes the real CuCl, CuBr and CuI unstable, and halides with less Cu too stable.", "r²SCAN+rVV10 puts Cu's and Ag's filled d levels too high, so such a compound's gap is typically 0.6 to 1.1 eV too narrow, and can close."], "caution": "Some of these results are doubtful; see the notes after them.", "structure": {"cell": {"a": 11.494, "b": 8.53, "c": 8.085, "beta": 130.55}, "sites": [["N", "4i", 0.0831, 0, 0.7338], ["H", "4i", 0.3261, 0, 0.9474], ["H", "8j", 0.0718, 0.2435, 0.6993], ["H", "8j", 0.1738, 0.1485, 0.6328], ["H", "8j", 0.2432, 0.104, 0.0403], ["Cu", "4i", 0.0883, 0, 0.2454], ["C", "4i", 0.2342, 0, 0.9545], ["C", "4i", 0.2898, 0, 0.4607], ["C", "8j", 0.0719, 0.1414, 0.6182], ["O", "4i", 0.4201, 0, 0.5943], ["Cl", "4g", 0, 0.2106, 0]], "relaxed_in": "r²SCAN+rVV10", "starting_structure": "a measured one from the Crystallography Open Database"}, "values": {"gap_slope_with_pressure_meV_per_GPa": -42.2, "gap_slope_with_log_volume_eV": 0.59, "least_direct_gap_slope_with_log_volume_eV": 0.4, "hydrostatic_bulk_modulus_GPa": 14.0}, "ground_state": {"method": "r²SCAN+rVV10", "program": "dft", "energy_above_hull_meV_per_atom": 221, "band_gap_eV": 2.91, "magnetic_order": "none"}, "notes_on_the_results": {"notes": ["With 2% less and more volume (steps of 0.02 in ln V), and the shape and atoms relaxed, the pressure changes by +0.31 and −0.25 GPa, which is a bulk modulus of 14.0 GPa. Each 1% of volume changes a by 0.26%, b by 0.58% and c by 0.23%, and the angles too.", "The r²SCAN+rVV10 gap changes by −11 meV when squeezed and by +12 meV when stretched, so dE/d ln V is 0.59 eV and dE/dP is −42.2 meV per GPa.", "The least direct gap changes by −8 meV when squeezed and by +9 meV when stretched, so its dE/d ln V is 0.40 eV and its dE/dP is −28.9 meV per GPa.", "A slope of under 1 eV in the volume is within the method's error, so even its sign is unsure.", "The remaining notes are on the crystal's structure and ground state.", "Its volume ends 5% smaller than in the measured structure from which it began. The calculation leaves out thermal and zero-point expansion."]}, "run_times": {"this_property": ["r²SCAN+rVV10 relaxation in a fixed cell, 9 runs (30 atoms, 144 k-points): from 13 s (1 step) to 32 s (7 steps) on 16 vCPUs (AMD EPYC), summing to 3.5 min.", "r²SCAN+rVV10 single point with band energies, 3 runs (30 atoms, 32 k-points, bands at 25 k-points): 9 s each on 16 vCPUs (AMD EPYC), summing to 27 s.", "Together these used 63 vCPU-minutes."]}}